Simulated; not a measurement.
{"formula": "LiBaPuBr6", "space_group": "P-31c", "property": "Bader charges", "method": {"name": "r²SCAN+U (U = 1 eV on Pu), with Bader's analysis of the density", "program": "our DFT code", "known_error": "In our tests on over 100 crystals, our DFT code's and VASP's mean charges of an element differed by 0.01 e in the median, and by about 0.3 e at most, in perchlorates, where our DFT code's match a calculation with all the electrons."}, "notes": ["A Bader charge is not an oxidation state: in a salt it's usually smaller, and in an alloy it also counts how the atoms share the space.", "Our own script averages the atoms' charges, and gives any maximum of the density on a bond between two like atoms of a non-metal or metalloid to those atoms.", "The values leave out spin–orbit coupling.", "The remaining notes are on the crystal's structure and ground state.", "With spin–orbit coupling a gap in r²SCAN+U is usually too narrow, so it needn't be nearer the real one than the gap without.", "r²SCAN+U can choose the wrong magnetic order, or give one to a crystal that really has none."], "caution": "The crystal's structure or ground state is in some doubt; see the notes after the results.", "structure": {"cell": {"a": 7.278, "c": 13.966}, "sites": [["Li", "2c", "1/3", "2/3", 0.25], ["Ba", "2b", 0, 0, 0], ["Pu", "2d", "2/3", "1/3", 0.25], ["Br", "12i", 0.0117, 0.3678, 0.1347]], "relaxed_in": "r²SCAN+U (U = 1 eV on Pu)", "starting_structure": "a calculated one from the Alexandria database"}, "values": {"mean_charges_e": {"Li": 0.92, "Ba": 1.61, "Pu": 1.97, "Br": -0.75}, "mean_basin_volumes_Å3": {"Li": 4.1, "Ba": 29.5, "Pu": 21.6, "Br": 43.1}}, "ground_state": {"method": "r²SCAN+U", "program": "our DFT code", "energy_above_hull_meV_per_atom": 33, "magnetic_order": "ferromagnetic", "kind_of_order_is_decided_in_this_method": false}, "notes_on_the_results": {"notes": ["The basins leave out 2% of the cell, where the density is under 0.001 electrons per bohr³.", "The remaining notes are on the crystal's structure and ground state.", "The ground state's moments on plutonium are the spins alone, without the orbital moments that spin–orbit coupling brings. The real moments on plutonium, and their order, may be quite different, or they may vanish.", "The magnetic order is undecided, since the lowest states are too close to rank with confidence. The spins lie 7.3 Å or more apart and hardly couple, so they would be paramagnetic at all but the lowest temperatures.", "An order of the f orbitals strains the crystal by up to 0.4% and shifts atoms by up to 0.01 Å, which is averaged out in the structure that is given."]}, "run_times": {"this_property": ["Our DFT code, r²SCAN+U single point with Bader charges (18 atoms, 60 k-points, spin-polarised): 74 s on 16 vCPUs (Intel Xeon)."]}}